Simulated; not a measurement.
{"formula": "Y2IrCuC", "space_group": "P4/mmm", "property": "Mössbauer parameters", "of": {"nucleus": "193Ir"}, "method": {"name": "r²SCAN", "program": "dft", "known_error": "These runs use's own PAW data, which differ from the ground state's."}, "notes": ["Spin–orbit coupling is left out, which can move the gradients at and beside Ir. In our tests it moved some heavy elements' by next to nothing, and Bi's in Bi₂Se₃ by over half."], "structure": {"cell": {"a": 4.954, "c": 3.823}, "sites": [["Y", "2e", 0, 0.5, 0.5], ["Ir", "1a", 0, 0, 0], ["Cu", "1c", 0.5, 0.5, 0], ["C", "1b", 0, 0, 0.5]], "relaxed_in": "r²SCAN", "starting_structure": "a calculated one from the Alexandria database"}, "values": {"sites": {"Ir": {"isomer_shift_mm_per_s": 1.47, "quadrupole_splitting_mm_per_s": -10.28, "Vzz_1e21_V_per_m2": -66.7, "asymmetry": 0, "Vzz_axis": "along c (towards a neighbouring C)"}}}, "ground_state": {"method": "r²SCAN", "program": "dft", "energy_above_hull_meV_per_atom": 44, "magnetic_order": "none"}, "notes_on_the_results": {"notes": ["The parameters are for atoms at rest. Velocities are for the γ ray of 73 keV. The splitting has the sign of eQVzz, for the ground level's tabulated quadrupole moment Q of +751 mb (Stone, IAEA, INDC(NDS)-0833, 2021).", "By Löwdin's projections in the DFT code, Ir's d orbitals hold 7.77 electrons, and dxy + dx²−y² − (dxz + dyz)/2 − dz² is +0.63, with z along the axis of Vzz. These counts move charge from anions to cations, so they compare only between sites with like neighbours, and to about 0.03 electron. A positive imbalance makes Vzz more positive, but uneven p orbitals, which aren't counted, often outweigh it.", "The isomer shift is against Ir metal, from the density at the nucleus by a straight line that is fitted to the measured shifts of 7 sites. So few sites make the known error itself unsure, and five of them are complex ions, which we calculated in salts of our own choice."]}, "run_times": {"this_property": ["r²SCAN single point with electric field gradients (5 atoms, 4,312 k-points): 2.2 min on 4 vCPUs (Intel Xeon).", "r²SCAN single point with electric field gradients on a coarser k-mesh as a check (5 atoms, 1,944 k-points): 49 s on 4 vCPUs (Intel Xeon).", "r²SCAN single point (5 atoms, 882 k-points): 16 s on 4 vCPUs (Intel Xeon).", "Together these used 13 vCPU-minutes."]}}